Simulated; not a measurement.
{"formula": "Cs3TiBr7", "space_group": "P4/mbm", "property": "electric field gradients and quadrupole couplings", "method": {"name": "r²SCAN+rVV10", "program": "dft", "known_error": "In our tests on 74 crystals, 83 quadrupole couplings of various elements lay typically 10% from the measured ones, and within 25% four times in five, though small ones can be far off."}, "notes": ["The gradients are for atoms at rest. Vzz is the tensor's principal value of largest size. A coupling is the size of eQVzz/h, for the isotope's tabulated quadrupole moment Q (Stone, IAEA, INDC(NDS)-0833, 2021). A site's number counts its element's sites in the structure's order.", "The remaining notes are on the crystal's structure and ground state.", "The gap of a halide in r²SCAN+rVV10 is typically 25 to 35% too narrow, by our tests."], "structure": {"cell": {"a": 10.407, "c": 7.462}, "sites": [["Cs", "2a", 0, 0, 0], ["Cs", "4h", 0.1756, 0.6756, 0.5], ["Ti", "2d", 0, 0.5, 0], ["Br", "2b", 0, 0, 0.5], ["Br", "4g", 0.1697, 0.6697, 0], ["Br", "8k", 0.38, 0.88, 0.2388]], "relaxed_in": "r²SCAN+rVV10", "starting_structure": "a calculated one from the Alexandria database"}, "values": {"sites": {"Cs1": {"Vzz_1e21_V_per_m2": -4.97, "asymmetry": 0.0, "isotope": "133Cs", "quadrupole_coupling_size_MHz": 0.412, "highest_NQR_line_MHz": 0.088}, "Cs2": {"Vzz_1e21_V_per_m2": -0.87, "asymmetry": 0.63, "isotope": "133Cs", "quadrupole_coupling_size_MHz": 0.073, "highest_NQR_line_MHz": 0.015}, "Ti": {"Vzz_1e21_V_per_m2": -0.67, "asymmetry": 0.48, "isotope": "49Ti", "quadrupole_coupling_size_MHz": 3.97, "highest_NQR_line_MHz": 0.831}, "Br1": {"Vzz_1e21_V_per_m2": 0.45, "asymmetry": 0.0, "Vzz_axis": "along c (towards a neighbouring Cs)", "isotope": "79Br", "quadrupole_coupling_size_MHz": 3.36, "highest_NQR_line_MHz": 1.68}, "Br2": {"Vzz_1e21_V_per_m2": 17.5, "asymmetry": 0.05, "Vzz_axis": "at right angles to c (towards a neighbouring Ti)", "isotope": "79Br", "quadrupole_coupling_size_MHz": 131, "highest_NQR_line_MHz": 65.3}, "Br3": {"Vzz_1e21_V_per_m2": 19.4, "asymmetry": 0.07, "Vzz_axis": "towards a neighbouring Ti", "isotope": "79Br", "quadrupole_coupling_size_MHz": 145, "highest_NQR_line_MHz": 72.3}}}, "ground_state": {"method": "r²SCAN+rVV10", "program": "dft", "energy_above_hull_meV_per_atom": 44, "magnetic_order": "none"}, "notes_on_the_results": {"notes": ["By Löwdin's projections, Br1's p orbital along the axis of Vzz holds 1.83 electrons, and the two across it 1.84 each on average; Br2's p orbital along the axis of Vzz holds 1.68 electrons, and the two across it 1.82 each on average; Br3's p orbital along the axis of Vzz holds 1.67 electrons, and the two across it 1.83 each on average. These counts move charge from anions to cations, so they compare only between sites with like neighbours, and to about 0.03 electron. In our tests an imbalance of under 0.2 electron followed the gradient poorly."]}, "run_times": {"this_property": ["r²SCAN+rVV10 single point with electric field gradients (22 atoms, 54 k-points): 17 s on 16 vCPUs (Intel Xeon).", "r²SCAN+rVV10 single point (22 atoms, 54 k-points): 36 s on 16 vCPUs (Intel Xeon).", "Together these used 14 vCPU-minutes."]}}